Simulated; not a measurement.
{"formula": "Y6NiBr10", "space_group": "P-1", "property": "Seebeck coefficient against doping and temperature", "of": {"carriers": "electrons"}, "method": {"name": "Boltzmann equation at a constant relaxation time, on HSE06's bands with spin–orbit coupling, as our own script fitted them to its levels and r²SCAN's", "program": "The DFT code and BoltzTraP2 26.3.1", "known_error": "In our tests on 16 doped crystals with gaps under 1 eV in r²SCAN, it missed 66 measured coefficients by 20 μV/K in the median, and nine in ten by under 70. Our checks add no k-points between the lines that a note describes, so a value can occasionally be off by several times what they show, above all where many bands cross near an edge, as in a supercell."}, "notes": ["Each mass is that of one parabolic band with as many electrons and the same conductivity or Seebeck coefficient. Those are of the electrons alone, and count the undoped crystal's own among them.", "The values without an axis are for grains of all orientations side by side. In so low a symmetry the axes are the conductivity's principal ones, which are found anew at each doping and temperature.", "While one sign of carrier conducts, the coefficient depends on how the relaxation time changes with energy, and not on its length. The second set of values has scattering in proportion to the density of states, which in doped crystals missed measurements by more, nearly always falling short, and sometimes had the wrong sign.", "The highest power factor is sought among the dopings of 10¹⁷ to 10²¹ per cm³ that give the coefficient the carriers' own sign, and leave the Fermi level within 0.5 eV of the gap.", "Doping only moves the Fermi level in the static crystal's bands, which is crude at 10²¹ per cm³. Phonon drag and polarons are left out, and whether the crystal can be so doped or so heated isn't calculated."], "caution": "Some of these results are doubtful; see the notes after them.", "structure": {"cell": {"a": 7.186, "b": 8.978, "c": 8.983, "alpha": 108.51, "beta": 97.21, "gamma": 105.97}, "sites": [["Y", "2i", 0.0253, 0.6999, 0.9053], ["Y", "2i", 0.1215, 0.0418, 0.7513], ["Y", "2i", 0.3638, 0.1378, 0.1791], ["Ni", "1a", 0, 0, 0], ["Br", "2i", 0.0887, 0.3715, 0.8194], ["Br", "2i", 0.2064, 0.7315, 0.6402], ["Br", "2i", 0.2662, 0.0862, 0.4654], ["Br", "2i", 0.3684, 0.4676, 0.2777], ["Br", "2i", 0.4493, 0.8165, 0.0892]], "relaxed_in": "r²SCAN+rVV10", "starting_structure": "a calculated one from the Materials Project"}, "values": {"net_doping_per_cm3": [1e+18, 1e+19, 1e+20, 1e+21], "seebeck_coefficient_microvolt_per_K": {"300 K": [-535, -342, -174, -52], "600 K": [-646, -450, -258, -87], "900 K": [-425, -484, -300, -113]}, "seebeck_coefficient_with_scattering_by_density_of_states_microvolt_per_K": {"300 K": [-440, -247, -91, -27], "600 K": [-560, -364, -182, -51], "900 K": [-434, -421, -237, -74]}, "seebeck_coefficient_by_axis_microvolt_per_K": {"best conducting": {"300 K": [-523, -329, -162, -56], "600 K": [-636, -440, -250, -94], "900 K": [-486, -485, -299, -122]}, "second": {"300 K": [-529, -335, -174, -50], "600 K": [-651, -455, -265, -84], "900 K": [-372, -487, -304, -109]}, "third": {"300 K": [-597, -399, -203, -47], "600 K": [-658, -462, -264, -78], "900 K": [-402, -477, -296, -102]}}, "conductivity_over_relaxation_time_1e18_per_ohm_m_s": {"300 K": [0.038, 0.38, 3.6, 28], "600 K": [0.032, 0.32, 3.1, 25], "900 K": [0.071, 0.28, 2.7, 22]}, "conductivity_over_relaxation_time_by_axis_1e18_per_ohm_m_s": {"best conducting": {"300 K": [0.057, 0.56, 5.1, 36], "600 K": [0.044, 0.44, 4.2, 33], "900 K": [0.087, 0.37, 3.5, 30]}, "second": {"300 K": [0.04, 0.4, 3.8, 31], "600 K": [0.035, 0.34, 3.4, 28], "900 K": [0.081, 0.31, 3.0, 24]}, "third": {"300 K": [0.016, 0.17, 1.9, 16], "600 K": [0.019, 0.19, 1.9, 15], "900 K": [0.043, 0.17, 1.6, 12]}}, "undoped_seebeck_coefficient_microvolt_per_K": {"600 K": -361, "900 K": -322}, "undoped_seebeck_coefficient_with_scattering_by_density_of_states_microvolt_per_K": {"600 K": -488, "900 K": -372}, "undoped_seebeck_coefficient_by_axis_microvolt_per_K": {"best conducting": {"600 K": -256, "900 K": -257}, "second": {"600 K": -449, "900 K": -387}, "third": {"600 K": -404, "900 K": -326}}, "undoped_conductivity_over_relaxation_time_1e18_per_ohm_m_s": {"600 K": 0.002, "900 K": 0.059}, "undoped_conductivity_over_relaxation_time_by_axis_1e18_per_ohm_m_s": {"best conducting": {"600 K": 0.0025, "900 K": 0.071}, "second": {"600 K": 0.0023, "900 K": 0.069}, "third": {"600 K": 0.0013, "900 K": 0.036}}, "undoped_carriers_of_each_sign_per_cm3": {"600 K": 4.4e+16, "900 K": 1.6e+18}, "fermi_level_above_the_conduction_band_bottom_eV": {"300 K": [-0.09, -0.03, 0.05, 0.2], "600 K": [-0.25, -0.13, 0.0, 0.19], "900 K": [-0.37, -0.25, -0.07, 0.16]}, "conductivity_mass_in_electron_masses": {"300 K": [0.74, 0.75, 0.78, 1.0], "600 K": [0.87, 0.87, 0.9, 1.1], "900 K": [1.0, 1.0, 1.0, 1.3]}, "seebeck_mass_in_electron_masses": {"300 K": [1.4, 1.4, 1.6, 1.8], "600 K": [1.6, 1.6, 1.7, 1.5], "900 K": [1.6, 1.6, 1.6, 1.4]}, "highest_power_factor_over_relaxation_time_1e10_W_per_m_K2_s": {"300 K": 12, "600 K": 27, "900 K": 35}, "doping_at_that_power_factor_per_cm3": {"300 K": 2e+20, "600 K": 4e+20, "900 K": 4e+20}, "seebeck_coefficient_at_that_power_factor_microvolt_per_K": {"300 K": -124, "600 K": -161, "900 K": -177}, "gap_of_these_bands_eV": 0.86}, "ground_state": {"method": "r²SCAN+rVV10", "program": "dft", "energy_above_hull_meV_per_atom": 0, "magnetic_order": "none"}, "notes_on_the_results": {"notes": ["The bands are r²SCAN's, corrected by a fit to HSE06's own levels at 37 k-points. Near the edges the fit misses a point that is left out of it by about 2 meV, on average.", "The bands have a gap of 0.86 eV, against a gap of 0.58 eV in r²SCAN with spin–orbit coupling. HSE06 was made self-consistent on a thin k-mesh, which can widen a narrow gap by about 0.05 eV.", "Within 0.3 eV of their bottom, the conduction bands have minima at the zone-boundary point k = (0.5, −0.5, 0) (one valley), at the zone-boundary point k = (0, 0, 0.5) (one valley, 0.04 eV higher), at the zone-boundary point k = (0.5, −0.5, 0.5) (one valley, 0.06 eV higher) and at a point near k = (−0.45, 0.56, 0.15) (2 valleys, 0.19 eV higher). Here k is in the reciprocal axes of the conventional cell. Valleys with a barrier of under 15 meV between them count as one. Where two bands cross, the interpolation can make the crossing look like a valley.", "The sums count the calculated bands' states within 1.2 eV of the band edges, with BoltzTraP2's limit on the Fermi function's argument (fd._FD_XMAX) set to 60. For the second set, our script finds the mean squared velocity at each energy in bins of 0.005 meV, on up to eight randomly shifted k-meshes.", "BoltzTraP2 interpolated the bands from 916 k-points that symmetry leaves distinct, and misses further points near the edges by about 1 meV. The crystal's lattice planes lie up to 8.3 Å apart, so each k-point near a band edge was put on a line of 16 across the zone, at right angles to those planes. As a check, the sums were repeated with lines of half as many, and with a Fourier series that is smoother from one line to the next, each time with other random shifts. That changes the given tables of Seebeck coefficients and conductivities by 2% or less, with a coefficient's size taken as at least 86 μV/K and at most 500.", "The undoped crystal's own electrons and holes change the coefficient by 10 μV/K or more up to 10¹⁹ per cm³ at 900 K, and the second set's often at heavier doping and lower temperature too. Those values hang on the gap, and on giving electrons and holes the same relaxation time.", "The undoped values hang on the gap, and the coefficient above all on the assumption that electrons and holes have the same relaxation time. At 600 K they hold only for a perfect crystal, since a real one's defects can outnumber so few carriers. At 300 K so few carriers cross the gap that they aren't given.", "The remaining notes are on the crystal's structure and ground state.", "At its size, the gap in r²SCAN+rVV10 is typically 20 to 40% too narrow, by our tests, and can be under half the real one."]}, "run_times": {"this_property": ["r²SCAN single point, 2 runs (17 atoms): 11 s (36 k-points) and 15 s (96 k-points) on 16 vCPUs (AMD EPYC).", "r²SCAN single point with band energies, 3 runs (17 atoms, 48 k-points): from 11 s (bands at 15 k-points) to 25 s (bands at 155 k-points) on 16 vCPUs (AMD EPYC), summing to 54 s.", "r²SCAN+SOC single point with band energies, 8 runs (17 atoms, 36 k-points): from 42 s (bands at 7 k-points) to 2.2 min (bands at 75 k-points) on 16 vCPUs (Intel Xeon), summing to 11 min.", "Gaussian-process model of a hybrid's correction to the bands, 3 runs: 2 s each on 4 vCPUs (Intel Xeon), summing to 6 s.", "HSE06+SOC single point with band energies, 3 runs (17 atoms, 12 k-points, light settings): from 93 s to 2.6 min (both of those: bands at 9 k-points) on 32 vCPUs (Intel Xeon), summing to 6.2 min.", "r²SCAN+SOC single point with band energies, 7 runs (17 atoms, 36 k-points, bands at 81 k-points): 64 s to 6.5 min each on 16 vCPUs (Intel Xeon), summing to 17 min.", "BoltzTraP2, band interpolation and Boltzmann transport, 3 runs (17 atoms, 7 bands): from 11 s to 12 s (both of those: 916 irreducible k-points) on 4 vCPUs (AMD EPYC), summing to 34 s.", "BoltzTraP2, band interpolation and search for valleys (17 atoms, 7 bands, 355 irreducible k-points): 4 s on 4 vCPUs (AMD EPYC).", "Together these used 11 vCPU-hours."]}}